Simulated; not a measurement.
{"formula": "Hf2TiS6", "space_group": "C2/m", "property": "self-trapping of a carrier as a small polaron", "of": {"carrier": "electron"}, "method": {"name": "r²SCAN+rVV10 supercell at one k-point, searched from several distortions in PBEsol, with the carrier's self-interaction avoided by taking its energy from an orbital of the distorted, neutral cell and its forces from a run with a twentieth of it", "program": "VASP 6.6.1, with our DFT code for the permittivities", "known_error": "In 34 cases in oxides and halides, of which only three were free holes, it agreed with measurement on whether a carrier traps itself."}, "notes": ["A starting distortion around a single atom was calculated for Ti, and for no other element.", "Only a few of the crystal's bonds and sites were distorted, so a trap elsewhere isn't ruled out.", "The values leave out spin–orbit coupling."], "caution": "The crystal's structure or ground state is in some doubt; see the notes after the results.", "structure": {"cell": {"a": 13.21, "b": 3.564, "c": 8.495, "beta": 105.65}, "sites": [["Hf", "4i", 0.3342, 0, 0.6719], ["Ti", "2a", 0, 0, 0], ["S", "4i", 0.0262, 0, 0.2949], ["S", "4i", 0.306, 0, 0.3623], ["S", "4i", 0.3689, 0, 0.9778]], "relaxed_in": "r²SCAN+rVV10", "starting_structure": "a calculated one from the Alexandria database"}, "values": {"trapping_energy_eV": 0.0}, "ground_state": {"method": "r²SCAN+rVV10", "program": "our DFT code", "energy_above_hull_meV_per_atom": 14, "magnetic_order": "none"}, "notes_on_the_results": {"notes": ["The supercell has 54 atoms, and its images lie 10.7 Å apart. In that cell, at one mean-value k-point, away from Γ, VASP relaxed two starting distortions with PBEsol, in which none bound the electron, and then the likeliest of them with r²SCAN+rVV10. In r²SCAN+rVV10, at that k-point, the undistorted cell's lowest empty orbital is 83% on Ti and 12% on S, counting only what lies within spheres about the atoms, which would miss much of it if it is s-like.", "No self-trapped electron was found. From the likeliest starting structure it spread too far to count as localised in both functionals, even when the forces that it exerts on the atoms were artificially increased. So the trapping energy is given as 0. A large polaron, wider than the cell, isn't ruled out.", "The remaining notes are on the crystal's structure and ground state.", "At its size, the gap in r²SCAN+rVV10 is typically 20 to 40% too narrow, by our tests, and can be under half the real one."]}, "run_times": {"this_property": ["Our DFT code, r²SCAN single point, 2 runs (9 atoms): 7 s (60 k-points) and 16 s (225 k-points) on 4 vCPUs (AMD EPYC).", "Our DFT code, r²SCAN single point with band energies (9 atoms, 120 k-points, bands at 206 k-points): 10 s on 16 vCPUs (AMD EPYC).", "Our DFT code, r²SCAN single point with band energies (9 atoms, 120 k-points, bands at 52 k-points): 15 s on 4 vCPUs (AMD EPYC).", "Our DFT code, r²SCAN DFPT Γ-point phonons, permittivity and Born charges with their ground state (9 atoms, 225 k-points, further k-points of its own for the field's response): 67 s on 16 vCPUs (AMD EPYC).", "Our DFT code, r²SCAN DFPT Γ-point phonons with their ground state (9 atoms, 960 k-points): 1.7 min on 16 vCPUs (AMD EPYC).", "pydefect, finite-size charge corrections: 3 s on 4 vCPUs (Intel Xeon)."]}}